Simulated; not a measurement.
{"formula": "Al2(SO4)(OH)3Cl·6H2O", "space_group": "C2/c", "property": "refractive index and optical absorption", "method": {"name": "r²SCAN+rVV10 by independent particles, moved to HSE06's gap, without excitons, local fields, phonons or spin–orbit coupling", "program": "dft", "known_error": "In our tests on 54 crystals with direct gaps over 1.2 eV, it missed the refractive index measured below the gap by 3% on average, while Abbe numbers were about a quarter too high, and absorption near the edge was often only half the measured."}, "notes": ["Local fields would lower the index and the absorption most for light polarised perpendicular to its chains.", "The onsets share the error of HSE06's gap. In our tests on 19 crystals other than halides to which it gave over 6 eV, HSE06 missed the measured gap, mostly an edge of absorption, by 0.65 eV on average, and was usually too narrow.", "The remaining notes are on the crystal's structure and ground state.", "The gap in r²SCAN+rVV10 is typically 20 to 30% too narrow, by our tests."], "structure": {"cell": {"a": 11.848, "b": 15.985, "c": 7.348, "beta": 125.54}, "sites": [["Al", "8f", 0.1809, 0.1712, 0.3979], ["H", "4e", 0, 0.0706, 0.25], ["H", "8f", 0.0716, 0.2987, 0.4485], ["H", "8f", 0.109, 0.1534, 0.0022], ["H", "8f", 0.1149, 0.2505, 0.0426], ["H", "8f", 0.1485, 0.1034, 0.6905], ["H", "8f", 0.1912, 0.3709, 0.1854], ["H", "8f", 0.2045, 0.435, 0.7093], ["H", "8f", 0.2055, 0.4726, 0.5112], ["S", "4e", 0, 0.6021, 0.25], ["Cl", "4e", 0, 0.9315, 0.25], ["O", "4e", 0, 0.1316, 0.25], ["O", "8f", 0.0349, 0.3449, 0.9424], ["O", "8f", 0.1208, 0.4507, 0.8172], ["O", "8f", 0.1426, 0.28, 0.432], ["O", "8f", 0.1573, 0.1971, 0.1182], ["O", "8f", 0.218, 0.1239, 0.6693], ["O", "8f", 0.252, 0.4318, 0.6342]], "relaxed_in": "r²SCAN+rVV10", "starting_structure": "a calculated one from the Materials Project"}, "values": {"refractive_index_at_long_wavelengths": 1.53, "electronic_permittivity": 2.34, "refractive_index_at_589_nm": 1.54, "birefringence_at_long_wavelengths": 0.008, "birefringence_at_589_nm": 0.008, "abbe_number": 80, "onset_of_direct_absorption_at_1_per_μm_eV": 7.56, "onset_above_band_gap_eV": 0.21, "onset_of_direct_absorption_at_10_per_μm_eV": 9.0, "direct_absorption_at_589_nm_per_μm": 0, "efficiency_of_an_ideal_solar_cell_0.5_μm_thick_by_direct_absorption_percent": 0.0}, "ground_state": {"method": "r²SCAN+rVV10", "program": "dft", "energy_above_hull_meV_per_atom": 0, "magnetic_order": "none"}, "notes_on_the_results": {"notes": ["Every transition is moved up by 1.15 eV, which makes the least direct gap 7.35 eV, as in HSE06. That is also its band gap.", "The transition across r²SCAN+rVV10's least direct gap, at Γ, is weak: its Kane energy 2|p|²/m is 0.30 eV, as a mean over polarisations. The first transition at that point whose mean Kane energy is 1 eV or more lies 0.29 eV higher.", "Some polarisation reaches 1 per μm at 7.45 eV, and at 7.67 eV all of them do, a spread of 0.23 eV. The first polarisation lies nearly perpendicular to the ab plane and the last at 8° from a, 88° apart.", "Up to 14 eV, the mean ε₂, smoothed, has peaks of 3.1 at 11.1 eV and 2.4 at 13.3 eV."]}, "run_times": {"this_property": ["HSE06 single point with band energies (64 atoms, 12 k-points, bands at 3 k-points): 43 s on 16 vCPUs (AMD EPYC).", "r²SCAN+rVV10 single point with independent-particle optics, 2 runs (64 atoms, 36 k-points): 26 s (1 k-point for the optics, 107 empty bands) and 9.9 min (153 empty bands) on 16 vCPUs (AMD EPYC).", "Together these used 2.9 vCPU-hours."]}}